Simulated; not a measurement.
{"formula": "Zr6C3O2", "space_group": "C2/m", "property": "phonon-limited electrical resistivity", "method": {"name": "Harmonic phonons and their coupling to the electrons by linear response in r²SCAN, without spin–orbit coupling, and then the Boltzmann equation, whose result our own script scales to the converged plasma energy", "program": "dft", "known_error": "In our tests it gave 0.35 to 1.6 times the measured resistivities of 37 compounds, and typically 0.85 times."}, "notes": ["The mesh of phonons stands for a supercell 11 Å wide. The electrons' smearing of 0.4 eV, with which the phonons were calculated, can hide a weak charge-density wave. For the sums over the Fermi surface, the phonons and their coupling were interpolated onto a much denser mesh.", "The resistivity that is given without an axis is the inverse of the conductivity's mean over directions, the mean free path is a mean too, and the plasma energy a root mean square.", "In our tests on 20 superconductors, λ in r²SCAN was typically 1.5 times the value inferred from experiment."], "caution": "Some of these results are doubtful; see the notes after them.", "structure": {"cell": {"a": 5.715, "b": 9.884, "c": 5.693, "beta": 109.53}, "sites": [["Zr", "4i", 0.2482, 0, 0.7676], ["Zr", "8j", 0.2426, 0.1708, 0.2394], ["C", "2a", 0, 0, 0], ["C", "4g", 0, 0.3332, 0], ["O", "4h", 0, 0.1653, 0.5]], "relaxed_in": "r²SCAN", "starting_structure": "a calculated one from the Alexandria database"}, "values": {"resistivity_300K_microohm_cm": 30, "principal_resistivity_300K_microohm_cm": [23, 30, 44], "directions_of_principal_resistivity": ["at 1° to a", "along b", "at 21° to c"], "resistivity_rise_300K_percent_per_K": 0.44, "resistivity_77K_microohm_cm": 2.4, "resistivity_of_8nm_wire_along_best_of_three_axes_300K_microohm_cm": 40, "current_weighted_mean_free_path_300K_nm": 7.4, "drude_lifetime_300K_fs": 13, "electronic_thermal_conductivity_by_wiedemann_franz_300K_W_per_m_K": 24, "plasma_energy_eV": 3.5, "principal_plasma_energy_eV": [2.8, 3.5, 3.9], "directions_of_principal_plasma_energy": ["at 21° to c", "along b", "at 1° to a"], "root_mean_square_fermi_speed_1e6_m_per_s": 0.49, "states_of_both_spins_at_fermi_level_per_eV_per_atom": 0.27, "electron_phonon_coupling_lambda": 0.36, "transport_electron_phonon_coupling": 0.37, "phonon_energy_below_which_half_of_the_transport_coupling_lies_meV": 28, "phonon_energy_below_which_half_of_the_resistivity_at_77K_lies_meV": 22}, "ground_state": {"method": "r²SCAN", "program": "dft", "energy_above_hull_meV_per_atom": 0, "magnetic_order": "none"}, "notes_on_the_results": {"notes": ["In μΩ cm, the resistivity is 1207 times the transport coupling, λ_tr, over the square of the plasma energy in eV, times 0.83 for how fully 300 K excites the phonons, and times 0.98 for the rest: the current favours the states that scatter least, and the bands change within kT of the Fermi level. The rise with temperature and the value at 77 K are by Ziman's formula, which at 77 K lay 10 to 80% above the full Boltzmann equation in our tests.", "The wire is a square one along a, the best of three directions at right angles, whose walls scatter every electron diffusely. Wires in other directions may differ: in our two tests on cubic metals, they gave up to 7% more in NiAl, and about twice as much in ReO₃.", "The mean free path isn't scaled to the converged plasma energy, and its convergence with the mesh for the Fermi surface wasn't checked. With an eighth of the points on the mesh for the Fermi surface, the resistivity comes out within 1%, and the wire's differs by 1%. The full mesh's density of states is within 3% of the converged one. The phonons' own mesh wasn't refined. At q = (0, 0, 0.5), q = (0, 1, 0.5) and q = (0.5, 0.5, 0) in the reciprocal axes of the cell that is given, where a distortion would double the primitive cell, the phonons are merely interpolated, so an instability there could be missed."]}, "run_times": {"this_property": ["r²SCAN single point (11 atoms, 4×4×4 k-mesh): 9 s on 4 vCPUs (Intel Xeon).", "r²SCAN single point (11 atoms, 576 k-points): 7 s on 16 vCPUs (AMD EPYC).", "r²SCAN relaxation (11 atoms, 294 k-points, 2 steps): 9 s on 16 vCPUs (Intel Xeon).", "r²SCAN DFPT electron–phonon coupling with its ground state, Boltzmann resistivity and Eliashberg equations (11 atoms, 216 k-points, 8-point q-mesh, 4,096-point fine k- and q-mesh): 49 min on 60 vCPUs (Intel Xeon).", "Together these used 49 vCPU-hours."]}}